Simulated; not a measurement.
{"formula": "RbLiSO4", "space_group": "P2_1/c", "property": "band gap under pressure", "method": {"name": "r²SCAN, from cells of slightly less and more volume with the shape and atoms relaxed, at 0 K", "program": "dft", "known_error": "In our tests of r²SCAN on nine mostly stiff crystals without moments, the gap's dE/d ln V was on average 1.0 eV from the measured one and its dE/dP 7 meV per GPa, though a soft crystal's error per GPa can be many times that."}, "notes": ["The remaining notes are on the crystal's structure and ground state.", "The gap in r²SCAN is typically 20 to 30% too narrow, by our tests."], "values": {"gap_slope_with_pressure_meV_per_GPa": 153, "gap_slope_with_log_volume_eV": -5.22, "least_direct_gap_slope_with_log_volume_eV": -5.08, "hydrostatic_bulk_modulus_GPa": 34.2}, "structure": {"cell": {"a": 5.278, "b": 8.757, "c": 10.483, "beta": 119.88}, "sites": [["Rb", "4e", 0.0035, 0.0054, 0.2705], ["Li", "4e", 0.3343, 0.6804, 0.591], ["S", "4e", 0.3293, 0.2051, 0.076], ["O", "4e", 0.0444, 0.2353, 0.5503], ["O", "4e", 0.335, 0.0375, 0.0908], ["O", "4e", 0.3673, 0.2476, 0.9495], ["O", "4e", 0.4295, 0.7279, 0.788]], "relaxed_in": "r²SCAN", "starting_structure": "a measured one from the Crystallography Open Database"}, "ground_state": {"method": "r²SCAN", "program": "dft", "energy_above_hull_meV_per_atom": 0, "band_gap_eV": 6.11, "magnetic_order": "none"}, "notes_on_the_results": {"notes": ["With 2% less and more volume (steps of 0.02 in ln V), and the shape and atoms relaxed, the pressure changes by +0.72 and −0.65 GPa, which is a bulk modulus of 34.2 GPa. Each 1% of volume changes a by 0.26%, b by 0.44% and c by 0.32%, and the angles too.", "The r²SCAN gap changes by +106 meV when squeezed and by −103 meV when stretched, so dE/d ln V is −5.22 eV and dE/dP is 152.5 meV per GPa.", "The least direct gap changes by +103 meV when squeezed and by −100 meV when stretched, so its dE/d ln V is −5.08 eV and its dE/dP is 148.6 meV per GPa."]}, "run_times": {"this_property": ["r²SCAN relaxation in a fixed cell, 7 runs (28 atoms, 90 k-points): from 18 s (2 steps) to 38 s (7 steps) on 16 vCPUs (AMD EPYC), summing to 3.4 min.", "r²SCAN single point with band energies, 3 runs (28 atoms, 24 k-points, bands at 57 k-points): 14 to 17 s each on 16 vCPUs (AMD EPYC), summing to 45 s.", "Together these used 66 vCPU-minutes."]}}